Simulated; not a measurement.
{"material": "amorphous SiO₂/largely crystalline HfO₂ with an oxide layer of 75% Zr and 25% Nd", "family": "dipole layers between amorphous silica and largely crystalline hafnia", "design": {"dopant": "Zr", "codopant": "Nd", "share": 25}, "added_cations_1e14_per_cm2": {"Nd": 1.81, "Zr": 5.44}, "method": "Learned potentials made this structure. NEP89 quenched the two films, and PET-MAD relaxed them, and then, with every mass set to 25 u, melted the middle of the stack at 5000 K, held it at 3200 K for 4.5 ps, cooled it to 1400 K in 9 ps and then to 100 K, and relaxed it. r²SCAN in our DFT code at 500 eV (PAW, Γ point, dipole correction) then relaxed it for up to 12 steps, towards 0.12 eV/Å. Atoms tagged 0 stayed where the potentials put them, and those tagged 2 moved as one body. The undoped stacks' and crystalline oxides' values were calculated beforehand in our DFT code, with the same PAW files. A threshold shift is the vacuum step of a blank, which is the same stack with a layer of HfO₂, less this stack's. The learned potential is poor for open 4f shells, so it melted La in place of Nd, and only the DFT relaxation tells the two apart. There Nd is trivalent, with its 4f electrons held in the core, so their levels are left out of the gap.", "check_against_measurements": "This method missed its check: for six elements, differences between mean shifts were 0.32 V off, where 0.25 was allowed and predicting no change gives 0.44. That supports a large change's direction, and not its size. The other quantities are unchecked. No measured shift was compared for Nd. No measured shift was compared for Zr.", "limits": "There is no silicon channel, gate metal or fixed charge, and the layer was put at the interface by hand. The potentials have no explicit long-range electrostatics. PET-MAD's energies favour large dipoles more than r²SCAN's do, so it probably exaggerates differences between layers. The slab's free faces can set its gap. The melt's height is fixed by an assumed volume for each oxide, which the added thickness mostly repeats.", "note": "This is one small glass. Its step scatters from glass to glass by 0.6 to 1.2 V, depending on the layer, so only the mean of many is a prediction. A state's shares are as our DFT code divides it among the atoms, and another division would give other shares.", "caution": "Some of these results are doubtful; see the notes after them.", "zero_of_the_shifts": "The blank only adds HfO₂ to HfO₂, which should shift nothing, yet its vacuum step lies 0.26 ± 0.05 V from that of the stack with no layer, for an unknown cause. So the zero of these shifts is unsure by about that much, and those from the blank were mostly more negative than the measured ones. This layer's mean shift is negative from the blank and positive from the stack with no layer, so the calculation doesn't show which way it moves a threshold.", "threshold_shift_of_all_cells_V": {"mean": -0.208, "standard_error": 0.073, "cells": 128, "mean_from_the_stack_with_no_layer": 0.056}, "r2SCAN": {"vacuum_step_hafnia_less_silica_eV": -1.633, "slab_gap_eV": 4.458, "highest_filled_state_shares": {"Si": 0.0, "O": 0.95, "Hf": 0.02, "Zr": 0.02, "Nd": 0.0}, "lowest_empty_state_shares": {"Si": 0.0, "O": 0.39, "Hf": 0.47, "Zr": 0.13, "Nd": 0.01}, "threshold_shift_V": -0.145, "largest_force_left_eV_per_angstrom": 0.098, "dopants": {"Nd": {"effective_coordination_number": 4.88, "oxygen_bond_angstrom": 2.376, "share_of_its_oxygens_on_Si": 0.45, "share_of_its_oxygens_on_Hf": 0.27}, "Zr": {"effective_coordination_number": 5.42, "oxygen_bond_angstrom": 2.1, "share_of_its_oxygens_on_Si": 0.34, "share_of_its_oxygens_on_Hf": 0.52}}, "Si_O_Si_bridges": 42, "oxygens_on_one_Si": 12, "O_O_bonds": 0}, "structure_from_the_learned_potentials": {"cell_angstrom": [10.5, 10.5, 29.0], "elements": "Si O O Si O O O O O O O O O O Si O O O O Si O Si O Si O O O Si O O Si O Si Si O O O O O Si O O Si Si Si Si Si O O O O O O Si Si O O O Si Si Si Si O O O O O O Si Si O O O O O Hf O O Hf Hf O O O Hf Hf O Hf O Hf O O Hf O O O O O O O O O O Hf Hf O Hf O Hf Hf Hf O O Hf O O O O O O O O Hf O O O O O O Hf O O Hf O Hf Hf O Hf O Hf Hf Hf O O O O O O Zr O O O Zr O O O Nd O Zr O Zr Nd O O O Zr O Zr", "tags": "01100000110010110111111101010010011001101110101111100110110000110000011012222112121222122211122222122121112111112111221112112121122211112221212211111111111111111111111", "positions_angstrom": [[5.218, 5.362, 7.799], [0.487, 5.946, 11.762], [8.338, 3.813, 9.135], [4.324, 3.213, 5.91], [1.137, 1.319, 5.726], [6.629, 0.207, 5.928], [0.399, 10.289, 7.88], [4.559, 6.758, 7.24], [0.466, 4.459, 9.32], [1.536, 0.228, 11.761], [2.836, 3.386, 5.268], [2.194, 7.564, 6.456], [0.7, 8.049, 9.84], [7.838, 1.337, 8.045], [1.035, 2.966, 9.038], [9.21, 6.266, 9.789], [4.456, 1.588, 6.039], [8.952, 9.266, 9.523], [4.676, 6.608, 11.34], [7.838, 1.269, 12.029], [5.614, 5.447, 9.321], [4.236, 9.977, 9.221], [3.364, 0.651, 9.857], [4.972, 2.728, 12.262], [0.028, 6.51, 5.307], [8.0, 10.136, 11.987], [10.154, 7.907, 7.461], [10.297, 6.982, 10.747], [5.563, 3.87, 5.034], [4.366, 4.037, 7.332], [7.378, 1.959, 15.679], [4.326, 9.26, 6.087], [7.028, 4.199, 5.736], [9.469, 4.943, 8.907], [9.46, 8.032, 11.717], [3.38, 8.829, 8.452], [7.637, 2.713, 5.944], [4.914, 9.229, 10.461], [3.562, 1.873, 12.279], [1.472, 2.885, 6.004], [0.592, 4.024, 13.725], [6.945, 7.969, 11.081], [5.357, 8.094, 11.523], [0.607, 7.782, 6.138], [10.421, 5.452, 13.27], [0.201, 0.11, 6.258], [8.253, 8.897, 10.981], [6.291, 1.773, 12.199], [8.832, 5.39, 13.417], [2.326, 8.696, 14.523], [4.956, 8.511, 13.02], [1.792, 2.91, 7.596], [9.182, 0.542, 5.947], [5.436, 5.222, 10.897], [8.633, 2.214, 9.129], [9.522, 5.233, 7.357], [4.683, 3.778, 11.036], [1.84, 2.55, 10.361], [10.381, 8.952, 8.693], [7.81, 1.194, 6.444], [5.103, 0.162, 6.48], [3.623, 8.076, 7.026], [10.212, 2.044, 8.865], [8.219, 1.688, 10.547], [5.194, 0.178, 8.088], [0.514, 9.245, 5.423], [6.644, 5.122, 7.031], [0.252, 3.848, 5.531], [9.777, 5.136, 5.77], [2.54, 1.275, 11.102], [0.416, 6.734, 14.144], [8.309, 4.967, 5.048], [0.274, 10.018, 20.222], [5.506, 8.589, 22.141], [5.508, 5.87, 21.957], [2.01, 7.124, 23.539], [2.009, 5.871, 21.957], [0.206, 5.564, 16.907], [9.045, 6.017, 19.777], [5.504, 1.869, 23.53], [7.225, 9.886, 20.341], [3.755, 0.576, 23.895], [3.766, 10.142, 20.179], [7.256, 9.707, 22.427], [0.257, 4.462, 22.445], [2.004, 3.344, 22.148], [1.268, 6.817, 15.92], [7.253, 3.016, 23.965], [9.003, 1.869, 23.533], [9.006, 3.347, 22.152], [0.784, 0.639, 14.655], [3.768, 3.866, 18.492], [6.767, 2.349, 17.143], [7.256, 8.271, 23.961], [2.0, 0.62, 21.944], [9.01, 5.875, 21.963], [9.003, 0.622, 21.944], [2.008, 8.591, 22.141], [10.351, 2.05, 19.249], [0.254, 3.016, 23.966], [5.505, 0.618, 21.943], [0.18, 7.336, 19.873], [3.756, 4.459, 22.437], [3.953, 8.765, 18.424], [7.306, 7.232, 20.181], [5.516, 6.203, 19.906], [3.758, 8.272, 23.96], [1.965, 6.355, 19.855], [7.105, 3.537, 18.723], [1.817, 0.787, 19.386], [5.6, 7.565, 18.283], [2.241, 5.167, 18.24], [5.507, 7.123, 23.54], [5.777, 10.145, 18.182], [3.828, 4.786, 20.339], [7.702, 3.355, 14.908], [7.253, 0.574, 23.9], [3.76, 5.827, 23.912], [7.379, 1.923, 19.9], [5.605, 4.87, 18.36], [4.952, 2.256, 18.951], [3.757, 9.707, 22.423], [7.224, 4.75, 20.375], [4.111, 3.204, 16.61], [7.257, 5.828, 23.917], [5.897, 6.366, 14.671], [9.007, 8.594, 22.149], [0.908, 0.028, 17.777], [9.062, 0.744, 19.844], [5.507, 3.343, 22.146], [0.264, 5.828, 23.92], [2.003, 1.869, 23.532], [0.323, 4.837, 20.179], [5.625, 0.697, 19.908], [7.29, 8.606, 18.702], [8.822, 7.4, 18.162], [0.258, 9.709, 22.425], [0.252, 0.574, 23.9], [9.009, 7.126, 23.545], [10.494, 8.719, 18.274], [7.256, 4.461, 22.442], [2.057, 7.934, 18.191], [3.754, 3.017, 23.961], [0.261, 8.272, 23.959], [3.044, 6.051, 15.207], [3.352, 1.093, 15.343], [6.729, 5.054, 11.819], [4.828, 1.262, 16.721], [4.054, 8.806, 16.35], [8.823, 1.288, 15.886], [0.79, 2.964, 16.282], [4.297, 7.622, 14.722], [8.943, 1.764, 13.071], [0.369, 8.591, 16.269], [5.06, 3.624, 13.62], [0.572, 9.33, 13.201], [6.169, 0.995, 15.208], [0.465, 3.846, 18.07], [3.778, 7.35, 20.016], [2.097, 10.169, 16.037], [2.876, 3.468, 14.712], [8.811, 9.966, 18.316], [2.204, 2.657, 18.906], [8.872, 4.39, 18.406], [10.088, 2.251, 14.711], [3.258, 0.228, 17.827], [6.918, 4.926, 13.806]]}, "structure_after_r2SCAN": {"cell_angstrom": [10.5, 10.5, 29.0], "elements": "Si O O Si O O O O O O O O O O Si O O O O Si O Si O Si O O O Si O O Si O Si Si O O O O O Si O O Si Si Si Si Si O O O O O O Si Si O O O Si Si Si Si O O O O O O Si Si O O O O O Hf O O Hf Hf O O O Hf Hf O Hf O Hf O O Hf O O O O O O O O O O Hf Hf O Hf O Hf Hf Hf O O Hf O O O O O O O O Hf O O O O O O Hf O O Hf O Hf Hf O Hf O Hf Hf Hf O O O O O O Zr O O O Zr O O O Nd O Zr O Zr Nd O O O Zr O Zr", "tags": "01100000110010110111111101010010011001101110101111100110110000110000011012222112121222122211122222122121112111112111221112112121122211112221212211111111111111111111111", "positions_angstrom": [[5.218, 5.362, 7.799], [0.677, 6.078, 11.744], [8.38, 3.834, 9.148], [4.324, 3.213, 5.91], [1.137, 1.319, 5.726], [6.629, 0.207, 5.928], [0.399, 10.289, 7.88], [4.559, 6.758, 7.24], [0.507, 4.453, 9.33], [1.613, 0.339, 11.818], [2.836, 3.386, 5.268], [2.194, 7.564, 6.456], [0.789, 8.098, 9.779], [7.838, 1.337, 8.045], [1.065, 2.954, 9.048], [9.325, 6.3, 9.832], [4.456, 1.588, 6.039], [8.988, 9.287, 9.558], [4.868, 6.606, 11.461], [7.995, 1.346, 12.114], [5.612, 5.506, 9.318], [4.296, 9.929, 9.218], [3.493, 0.568, 9.984], [5.116, 2.792, 12.334], [0.028, 6.51, 5.307], [8.136, 10.204, 12.065], [10.154, 7.907, 7.461], [10.428, 7.076, 10.738], [5.563, 3.87, 5.034], [4.366, 4.037, 7.332], [7.658, 2.417, 15.711], [4.326, 9.26, 6.087], [7.028, 4.199, 5.736], [9.518, 4.967, 8.922], [9.672, 8.168, 11.745], [3.38, 8.829, 8.452], [7.637, 2.713, 5.944], [5.121, 9.101, 10.31], [3.702, 1.943, 12.292], [1.472, 2.885, 6.004], [0.748, 4.352, 13.773], [7.128, 7.983, 11.233], [5.514, 8.117, 11.519], [0.607, 7.782, 6.138], [10.583, 5.757, 13.264], [0.201, 0.11, 6.258], [8.39, 8.963, 11.065], [6.457, 1.86, 12.363], [8.991, 5.767, 13.386], [2.536, 9.036, 14.506], [5.064, 8.714, 12.942], [1.792, 2.91, 7.596], [9.182, 0.542, 5.947], [5.591, 5.239, 10.894], [8.646, 2.222, 9.141], [9.522, 5.233, 7.357], [4.883, 3.784, 11.048], [1.958, 2.549, 10.321], [10.381, 8.952, 8.693], [7.81, 1.194, 6.444], [5.103, 0.162, 6.48], [3.623, 8.076, 7.026], [10.234, 2.036, 8.911], [8.257, 1.732, 10.59], [5.194, 0.178, 8.088], [0.514, 9.245, 5.423], [6.644, 5.122, 7.031], [0.252, 3.848, 5.531], [9.777, 5.136, 5.77], [2.668, 1.326, 11.141], [0.592, 7.093, 14.073], [8.309, 4.967, 5.048], [0.67, 10.64, 20.238], [5.895, 9.265, 22.159], [5.896, 6.546, 21.975], [2.399, 7.8, 23.556], [2.398, 6.547, 21.975], [0.481, 5.999, 16.831], [9.419, 6.595, 19.793], [5.893, 2.545, 23.548], [7.602, 10.516, 20.357], [4.144, 1.252, 23.913], [4.13, 10.778, 20.188], [7.644, 10.383, 22.445], [0.646, 5.138, 22.462], [2.393, 4.02, 22.166], [1.5, 7.234, 15.814], [7.642, 3.692, 23.982], [9.392, 2.545, 23.551], [9.395, 4.023, 22.17], [1.029, 0.972, 14.686], [4.107, 4.487, 18.496], [7.015, 3.088, 17.048], [7.644, 8.947, 23.979], [2.389, 1.297, 21.962], [9.399, 6.551, 21.981], [9.392, 1.298, 21.962], [2.397, 9.267, 22.158], [10.728, 2.601, 19.197], [0.643, 3.692, 23.984], [5.894, 1.294, 21.961], [0.521, 7.925, 19.925], [4.145, 5.135, 22.455], [4.33, 9.328, 18.435], [7.684, 7.854, 20.212], [5.895, 6.812, 19.912], [4.147, 8.949, 23.977], [2.337, 6.964, 19.868], [7.455, 4.148, 18.705], [2.188, 1.347, 19.337], [5.995, 8.154, 18.286], [2.566, 5.778, 18.225], [5.896, 7.799, 23.558], [6.129, 10.739, 18.199], [4.183, 5.414, 20.345], [8.019, 3.648, 14.715], [7.642, 1.25, 23.918], [4.148, 6.504, 23.93], [7.756, 2.517, 19.822], [5.946, 5.476, 18.364], [5.293, 2.86, 18.947], [4.146, 10.383, 22.441], [7.588, 5.365, 20.372], [4.339, 3.789, 16.616], [7.646, 6.504, 23.935], [6.077, 6.635, 14.602], [9.396, 9.27, 22.167], [1.281, 0.542, 17.734], [9.438, 1.334, 19.86], [5.896, 4.019, 22.163], [0.653, 6.504, 23.938], [2.392, 2.545, 23.549], [0.7, 5.443, 20.197], [5.99, 1.308, 19.909], [7.671, 9.199, 18.728], [9.185, 7.953, 18.185], [0.647, 10.385, 22.443], [0.64, 1.25, 23.918], [9.398, 7.802, 23.563], [10.865, 9.264, 18.306], [7.645, 5.137, 22.46], [2.405, 8.56, 18.357], [4.143, 3.693, 23.979], [0.65, 8.948, 23.977], [3.242, 6.385, 15.134], [3.627, 1.602, 15.36], [6.95, 5.091, 11.735], [5.097, 1.865, 16.758], [4.275, 9.17, 16.351], [9.101, 1.794, 16.051], [1.08, 3.382, 16.274], [4.516, 7.941, 14.709], [9.168, 1.787, 13.128], [0.703, 9.011, 16.307], [5.179, 3.805, 13.618], [0.631, 9.62, 13.328], [6.479, 1.378, 15.36], [0.82, 4.356, 18.039], [4.181, 7.96, 20.04], [2.445, 10.588, 16.001], [3.078, 3.902, 14.758], [9.206, 10.53, 18.363], [2.57, 3.23, 18.886], [9.244, 4.936, 18.441], [10.333, 2.573, 14.722], [3.627, 0.746, 17.796], [7.099, 5.196, 13.712]]}, "notes_on_the_results": {"known_limit": "Where our DFT code holds a lanthanide's 4f shell in the core, it uses pslibrary's PAW files with an added f projector. That projector was set by agreement with VASP, so a repeat in VASP isn't wholly independent. "}, "run_times": ["melt and quench of 2 cells with the learned potential PET-MAD, 64 runs (167 atoms): 2,151 to 5,577 s each on 4 vCPUs (AMD EPYC, Intel Xeon).", "r²SCAN relaxation in our DFT code, 128 runs (167 atoms): 138 to 775 s each on 16 vCPUs (AMD EPYC, Intel Xeon).", "HSE06 single point in our DFT code, 4 runs (167 atoms): 468 to 963 s each on 16 vCPUs (AMD EPYC, Intel Xeon)."]}